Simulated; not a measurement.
{"formula": "Mg2ScUO6", "space_group": "R3", "property": "magnetic ground state among collinear orders", "method": {"name": "r²SCAN+U (U = 1 eV on uranium)", "program": "dft", "known_error": "On oxides and halides of Ce and uranium we have tested it on only two measured magnets, which are too few to give its error."}, "notes": ["The moments are spins alone, and a site's is that within a sphere whose radius is about 0.4 of its atom's shortest bond.", "The values with spin–orbit coupling rest on a further run, with no atom moved and the spins started along c. All the others leave it out. A small change in an actinide's spin doesn't show that the coupling matters little.", "The moments on uranium are the spins alone, without the orbital moment, which opposes the spin and is usually as large or larger. The real moments on uranium, and their order, may be quite different, or they may vanish.", "In our tests on UO₂, CeO₂ and CeF₃, the gap in r²SCAN+U was about 1 to 3 eV too narrow (against the measured gaps in Chen and Kaltsoyannis, J. Phys. Chem. C 126, 11426, 2022; Lukens et al., Chemical Science, 2023; and Itoh et al., Journal of Luminescence, 2009).", "With spin–orbit coupling a gap in r²SCAN+U is usually too narrow, so it needn't be nearer the real one than the gap without."], "caution": "Some of these results are doubtful; see the notes after them.", "structure": {"cell": {"a": 5.358, "c": 14.339}, "sites": [["Mg", "3a", 0, 0, 0], ["Mg", "3a", 0, 0, 0.498], ["Sc", "3a", 0, 0, 0.2084], ["U", "3a", 0, 0, 0.7078], ["O", "9b", 0.0102, 0.3026, 0.1065], ["O", "9b", 0.0296, 0.6648, 0.2729]], "relaxed_in": "r²SCAN+U (U = 1 eV on uranium)", "starting_structure": "a calculated one from the Alexandria database"}, "values": {"magnetic_order": "ferromagnetic", "kind_of_order_is_decided_in_this_method": false, "net_moment_μB_per_formula_unit": 1.0, "magnetisation_T": 0.098, "site_moments_μB": {"U": 0.91}, "with_spin_orbit": {"sizes_of_spin_moments_μB": {"U": 0.84}, "net_spin_moment_μB_per_formula_unit": 0.94}, "without_it_on_the_same_k_points": {"sizes_of_spin_moments_μB": {"U": 0.91}, "net_spin_moment_μB_per_formula_unit": 1.0}, "list_of_orders": [{"order": "parallel spins", "energy_meV_per_magnetic_atom": 0}, {"order": "spins opposed in none of the U–U pairs at 5.36 Å and all at 5.69 Å", "energy_meV_per_magnetic_atom": 0.3}, {"order": "spins opposed in 2/3 of the U–U pairs at 5.36 Å and 1/3 at 5.69 Å", "energy_meV_per_magnetic_atom": 0.8}, {"order": "spins opposed in 2/3 of the U–U pairs at 5.36 Å and 2/3 at 5.69 Å", "energy_meV_per_magnetic_atom": 1.0}]}, "ground_state": {"method": "r²SCAN+U", "program": "dft", "energy_above_hull_meV_per_atom": 37}, "notes_on_the_results": {"notes": ["By their coarse meshes of k-points, the list's energies can be several meV off.", "The magnetic order is undecided, since the lowest states are too close to rank with confidence. One of them has opposed spins and no net moment, and the values are for another.", "This is the lowest state found from five collinear starts. The list's distances and energies, per U, are from rougher runs with fewer k-points, on the structure relaxed from parallel spins. With the full k-points, and relaxed only where that promised a gain, the best other state lies 0.3 meV per U higher. The gap depends on the order: in r²SCAN+U and on the same k-points, another state, with opposed spins and no net moment, has a gap that is 0.09 eV wider. The list leaves out the state without moments, which lies at +868.", "The electrons with a U may settle in several states, and this is the lowest that a search found in this cell."]}}